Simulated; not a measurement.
{"material": "amorphous Al₂Ba₂O₅ on Ge", "family": "amorphous insulators on silicon, germanium and other cubic channels", "design": {"channel": "Ge", "host": "Ba", "guest": "Al", "share": 0.5, "nitrogen": 0}, "what": "one periodic stack of amorphous Al₂Ba₂O₅ and Ge(001), with two interfaces", "formula": "Al28Ba28Ge88O86", "method": "A stack is periodic, with two abrupt interfaces on Ge(001), and has no native oxide, interlayer, hydrogen or fixed charge. The insulator has just enough extra anions to take the electrons of the faces' cut bonds. The insulator was melted and quenched between the faces by the learned potential PET-MAD, with every mass set to 25 u, under restraints that keep the channel whole, its back bonds free of anions, the anions apart and the film unpolarised. Then r²SCAN relaxed it for up to about eight steps at one k-point, with the channel's inner planes held, and lined up the two sides by the potentials at their atoms. The insulator's edges are medians over 6 cells of the glass alone, which PET-MAD quenched and r²SCAN relaxed. They are from PBE0 with 1/ε∞ of exact exchange, in one snapshot of PET-MAD's zero-point and 300 K vibrations. The channel's edges are HSE06's at r²SCAN's lattice, with the valence edge raised as spin–orbit coupling raises r²SCAN's. The code is our DFT code, but for the channel's lattice and spin–orbit shift and the glass's ε∞, which are VASP's.", "check_against_measurements": {"summary": "This method failed its check, against internal photoemission from one group on 12 channels and photoemission from seven groups on silicon. Between channels, a change in the insulator's conduction edge over the channel's valence edge was 0.68 eV off (root mean square), where 0.5 was allowed and predicting no change gives 0.70. A change of insulator was 0.69 eV off for electrons, against 0.64, and 0.87 for holes, against 0.92. Without silica, both were about twice as far off as predicting no change. Against internal photoemission, the conduction edges of insulators other than silica lay 0.5 eV too low on silicon, on average, and 0.5 eV too high on germanium. Barriers for holes were 0.7 eV too high on average, and Al₂O₃'s and HfO₂'s on silicon 0.9 to 2.3 eV too high. Nine of the alloy channels weren't compared, SiGe among them. The channel's gap, which the barrier for electrons subtracts, is unchecked, as are the density, the permittivity and the bonds.", "properties": {}}, "caveats": ["The potential feels no long-range field, and it sets where the ions near the interface end up, and so the interface's dipole. Melting eight pairs again in r²SCAN moved their mean barriers by up to 0.7 eV, and the standard errors leave that out.", "A stack has a gap if r²SCAN gives it over 0.3 eV at its one k-point. The others are averaged in, and the mean is unsound if they are the majority.", "By our own rule, a cell is partly crystallised if its cations' strongest Bragg peak is over half a perfect crystal's. Glassy ones have 0.15 to 0.4 of it, and some lie between.", "The hybrid's gaps of these glasses can miss those of real films by about 2 eV either way. Silica's is 9.9 eV against a measured 8.9 (Afanas'ev and Stesmans, 2000)."], "against_photoemission": "This very pair wasn't compared. In the check's Al₂O₃ on Ge, the insulator's conduction edge over the channel's valence edge is 0.58 eV above one group's measured value, and the barrier for holes is 0.48 eV above what follows from that group's gap of the insulator. This design may miss by another amount.", "this_stack": {"electron_barrier_ev": 2.895, "hole_barrier_ev": 2.041, "r2scan_gap_at_one_k_point_ev": 0.237}, "mean_of_all_stacks": {"electron_barrier_ev": 2.662, "hole_barrier_ev": 2.274, "percent_with_a_gap": 70.0}, "partly_crystallised": false, "strongest_bragg_peak_of_the_cations": 0.126, "mean_atom_of_the_channel_faces": {"bonds_to_insulator_anions": 1.938, "bonds_to_insulator_cations": 0.0, "bonds_along_the_face": 0.0, "share_with_under_four_bonds": 0.062}, "largest_force_left_ev_angstrom": 0.123, "quench_ps": 13.8, "structure_from_learned_potential": {"lattice_angstrom": [[11.361, 0.0, 0.0], [0.0, 11.361, 0.0], [0.0, 0.0, 36.11]], "sites_fractional": [["Ge", 0.9814, 0.9898, 0.3905], ["Ge", 0.2699, 0.2646, 0.3905], ["Ge", 0.9766, 0.4858, 0.3866], ["Ge", 0.2631, 0.7784, 0.3971], ["Ge", 0.4922, 0.996, 0.4028], ["Ge", 0.7596, 0.2631, 0.3864], ["Ge", 0.488, 0.4825, 0.3937], ["Ge", 0.7643, 0.7706, 0.3958], ["Ge", 0.1252, 0.3734, 0.352], ["Ge", 0.3855, 0.1185, 0.3551], ["Ge", 0.127, 0.8778, 0.3537], ["Ge", 0.3742, 0.6313, 0.358], ["Ge", 0.6206, 0.3785, 0.3511], ["Ge", 0.8737, 0.1248, 0.3497], ["Ge", 0.6166, 0.8812, 0.3576], ["Ge", 0.868, 0.6339, 0.3527], ["Ge", 0.0026, 0.2492, 0.3133], ["Ge", 0.2515, 0.0031, 0.3152], ["Ge", 0.0021, 0.7518, 0.3149], ["Ge", 0.2518, 0.5049, 0.3161], ["Ge", 0.4986, 0.2481, 0.3143], ["Ge", 0.7448, 0.996, 0.3149], ["Ge", 0.5004, 0.7502, 0.3167], ["Ge", 0.7488, 0.5036, 0.3141], ["Ge", 0.125, 0.125, 0.2753], ["Ge", 0.375, 0.375, 0.2753], ["Ge", 0.125, 0.625, 0.2753], ["Ge", 0.375, 0.875, 0.2753], ["Ge", 0.625, 0.125, 0.2753], ["Ge", 0.875, 0.375, 0.2753], ["Ge", 0.625, 0.625, 0.2753], ["Ge", 0.875, 0.875, 0.2753], ["Ge", 0.0, 0.0, 0.236], ["Ge", 0.25, 0.25, 0.236], ["Ge", 0.0, 0.5, 0.236], ["Ge", 0.25, 0.75, 0.236], ["Ge", 0.5, 0.0, 0.236], ["Ge", 0.75, 0.25, 0.236], ["Ge", 0.5, 0.5, 0.236], ["Ge", 0.75, 0.75, 0.236], ["Ge", 0.125, 0.375, 0.1966], ["Ge", 0.375, 0.125, 0.1966], ["Ge", 0.125, 0.875, 0.1966], ["Ge", 0.375, 0.625, 0.1966], ["Ge", 0.625, 0.375, 0.1966], ["Ge", 0.875, 0.125, 0.1966], ["Ge", 0.625, 0.875, 0.1966], ["Ge", 0.875, 0.625, 0.1966], ["Ge", 0.0, 0.25, 0.1573], ["Ge", 0.25, 0.0, 0.1573], ["Ge", 0.0, 0.75, 0.1573], ["Ge", 0.25, 0.5, 0.1573], ["Ge", 0.5, 0.25, 0.1573], ["Ge", 0.75, 0.0, 0.1573], ["Ge", 0.5, 0.75, 0.1573], ["Ge", 0.75, 0.5, 0.1573], ["Ge", 0.125, 0.125, 0.118], ["Ge", 0.375, 0.375, 0.118], ["Ge", 0.125, 0.625, 0.118], ["Ge", 0.375, 0.875, 0.118], ["Ge", 0.625, 0.125, 0.118], ["Ge", 0.875, 0.375, 0.118], ["Ge", 0.625, 0.625, 0.118], ["Ge", 0.875, 0.875, 0.118], ["Ge", 0.9951, 0.0066, 0.0746], ["Ge", 0.2496, 0.2539, 0.0779], ["Ge", 0.0059, 0.4959, 0.076], ["Ge", 0.2504, 0.7572, 0.0783], ["Ge", 0.5016, 0.9998, 0.0775], ["Ge", 0.7522, 0.2511, 0.0772], ["Ge", 0.4992, 0.4971, 0.0783], ["Ge", 0.7605, 0.7469, 0.0794], ["Ge", 0.1414, 0.3803, 0.0341], ["Ge", 0.3745, 0.1315, 0.0394], ["Ge", 0.1355, 0.8883, 0.0368], ["Ge", 0.3834, 0.6356, 0.0411], ["Ge", 0.6179, 0.3658, 0.0383], ["Ge", 0.8788, 0.146, 0.0315], ["Ge", 0.6478, 0.8838, 0.0418], ["Ge", 0.8832, 0.6262, 0.0379], ["Ge", 0.0323, 0.2546, 0.9885], ["Ge", 0.2412, 0.0353, 0.9957], ["Ge", 0.0412, 0.7335, 0.0012], ["Ge", 0.2597, 0.5314, 0.9975], ["Ge", 0.5029, 0.231, 0.9939], ["Ge", 0.7313, 0.0321, 0.9944], ["Ge", 0.5368, 0.7399, 0.0066], ["Ge", 0.7326, 0.5084, 0.0038], ["O", 0.6896, 0.7399, 0.8931], ["O", 0.449, 0.5402, 0.5234], ["Ba", 0.5119, 0.5387, 0.5927], ["O", 0.0189, 0.0499, 0.433], ["O", 0.5142, 0.1544, 0.6775], ["O", 0.0835, 0.1211, 0.5355], ["Al", 0.4326, 0.2463, 0.6466], ["Al", 0.3338, 0.1698, 0.5749], ["Al", 0.5333, 0.0133, 0.698], ["O", 0.0006, 0.8173, 0.8833], ["O", 0.135, 0.0358, 0.7624], ["O", 0.4971, 0.3865, 0.6463], ["O", 0.3201, 0.6593, 0.5976], ["Al", 0.9879, 0.4334, 0.5388], ["Ba", 0.1687, 0.5748, 0.8345], ["O", 0.5234, 0.8284, 0.9672], ["Ba", 0.288, 0.8526, 0.6407], ["Al", 0.5531, 0.8093, 0.8878], ["O", 0.5777, 0.0811, 0.9775], ["Al", 0.3299, 0.6082, 0.9127], ["O", 0.5156, 0.9544, 0.9048], ["O", 0.3449, 0.4905, 0.8818], ["Al", 0.7912, 0.078, 0.7243], ["O", 0.1333, 0.6166, 0.9871], ["O", 0.1388, 0.1382, 0.9742], ["Al", 0.4392, 0.4326, 0.8481], ["O", 0.1817, 0.4592, 0.6944], ["O", 0.9337, 0.2227, 0.8014], ["Ba", 0.6556, 0.025, 0.622], ["O", 0.85, 0.0381, 0.5563], ["Ba", 0.9322, 0.82, 0.6741], ["O", 0.7119, 0.5159, 0.7692], ["O", 0.3372, 0.3678, 0.8174], ["O", 0.0646, 0.3936, 0.8724], ["Ba", 0.6313, 0.5132, 0.9105], ["O", 0.4413, 0.7087, 0.9009], ["Al", 0.9569, 0.4244, 0.9077], ["O", 0.536, 0.5043, 0.4382], ["Al", 0.8792, 0.6287, 0.5518], ["O", 0.3313, 0.9945, 0.9575], ["Ba", 0.24, 0.2901, 0.9111], ["O", 0.2882, 0.2943, 0.7443], ["Al", 0.9004, 0.8989, 0.5753], ["O", 0.1203, 0.3832, 0.5156], ["Al", 0.218, 0.3052, 0.7025], ["O", 0.0802, 0.6263, 0.7253], ["Ba", 0.0075, 0.2899, 0.4533], ["O", 0.8688, 0.373, 0.3998], ["O", 0.4764, 0.9731, 0.7408], ["Ba", 0.1523, 0.2137, 0.8122], ["Al", 0.346, 0.4083, 0.7706], ["O", 0.7142, 0.1879, 0.4247], ["O", 0.3192, 0.7638, 0.821], ["O", 0.37, 0.3806, 0.4033], ["O", 0.2265, 0.2248, 0.4349], ["O", 0.9345, 0.0099, 0.7308], ["Ba", 0.37, 0.3844, 0.4808], ["O", 0.8225, 0.2114, 0.7003], ["Ba", 0.5496, 0.7276, 0.7034], ["Al", 0.4647, 0.7172, 0.8183], ["Al", 0.9416, 0.3044, 0.7008], ["O", 0.7359, 0.1006, 0.7688], ["Al", 0.0275, 0.517, 0.6919], ["O", 0.171, 0.0979, 0.8727], ["O", 0.4895, 0.4404, 0.7574], ["O", 0.9564, 0.5816, 0.9134], ["Al", 0.7921, 0.5562, 0.7295], ["O", 0.5098, 0.5618, 0.8273], ["Ba", 0.6574, 0.5765, 0.4929], ["Ba", 0.7882, 0.7703, 0.9502], ["Ba", 0.2304, 0.0062, 0.4644], ["O", 0.2643, 0.0349, 0.5843], ["Al", 0.0467, 0.7059, 0.9146], ["Al", 0.1498, 0.9821, 0.5558], ["Ba", 0.7733, 0.0296, 0.4681], ["O", 0.3663, 0.8936, 0.4097], ["O", 0.0319, 0.5243, 0.4292], ["O", 0.631, 0.6268, 0.9869], ["Al", 0.5666, 0.5494, 0.7805], ["O", 0.8559, 0.6946, 0.7351], ["O", 0.19, 0.7625, 0.4387], ["Ba", 0.6094, 0.3405, 0.7085], ["O", 0.1963, 0.682, 0.9048], ["Al", 0.08, 0.0674, 0.7178], ["Ba", 0.2864, 0.8508, 0.756], ["Ba", 0.6665, 0.2046, 0.9031], ["Ba", 0.8238, 0.4896, 0.6287], ["Al", 0.925, 0.1614, 0.539], ["O", 0.0485, 0.9293, 0.5878], ["O", 0.747, 0.7202, 0.4408], ["O", 0.2809, 0.2527, 0.6616], ["O", 0.1933, 0.888, 0.5207], ["Ba", 0.9673, 0.042, 0.8911], ["O", 0.92, 0.9798, 0.8123], ["Ba", 0.2694, 0.8939, 0.8825], ["O", 0.1229, 0.9874, 0.6796], ["O", 0.9128, 0.4481, 0.721], ["O", 0.7718, 0.4461, 0.9628], ["O", 0.2173, 0.2787, 0.5846], ["Ba", 0.2578, 0.6757, 0.5347], ["O", 0.8183, 0.876, 0.6155], ["O", 0.4572, 0.1849, 0.6015], ["Al", 0.8329, 0.1103, 0.8078], ["O", 0.5216, 0.6969, 0.772], ["O", 0.5503, 0.346, 0.8652], ["Ba", 0.8367, 0.7694, 0.8369], ["O", 0.7051, 0.5516, 0.6895], ["O", 0.7917, 0.0012, 0.9514], ["O", 0.2683, 0.5404, 0.7657], ["O", 0.3147, 0.6943, 0.6999], ["O", 0.8783, 0.8789, 0.4076], ["O", 0.4943, 0.91, 0.6621], ["O", 0.0511, 0.8127, 0.7709], ["O", 0.0159, 0.3201, 0.9447], ["O", 0.9963, 0.6085, 0.6547], ["Ba", 0.9832, 0.7098, 0.4658], ["O", 0.74, 0.5854, 0.5678], ["Ba", 0.1809, 0.4878, 0.6199], ["Al", 0.0053, 0.9549, 0.7739], ["O", 0.5497, 0.8291, 0.8387], ["O", 0.3285, 0.5228, 0.9546], ["Al", 0.1684, 0.2556, 0.5391], ["O", 0.0033, 0.548, 0.5722], ["O", 0.9641, 0.6034, 0.8022], ["O", 0.8181, 0.3773, 0.8913], ["O", 0.872, 0.1909, 0.4953], ["O", 0.9472, 0.3001, 0.5611], ["O", 0.466, 0.2777, 0.9507], ["Al", 0.2314, 0.5869, 0.7218], ["Al", 0.9871, 0.6783, 0.7611], ["O", 0.9017, 0.5332, 0.5103], ["O", 0.0146, 0.7896, 0.9566], ["O", 0.9926, 0.3692, 0.6597], ["Al", 0.4844, 0.9684, 0.9518], ["O", 0.7425, 0.1022, 0.8466], ["O", 0.0773, 0.2231, 0.7096], ["Ba", 0.5547, 0.0385, 0.8059], ["Ba", 0.8525, 0.4102, 0.8223], ["Ba", 0.0844, 0.1514, 0.6285], ["O", 0.3133, 0.204, 0.5257], ["O", 0.694, 0.9966, 0.6967], ["O", 0.8991, 0.7785, 0.5417]]}, "structure_after_r2scan": {"lattice_angstrom": [[11.361, 0.0, 0.0], [0.0, 11.361, 0.0], [0.0, 0.0, 36.11]], "sites_fractional": [["Ge", 0.978, 0.9839, 0.392], ["Ge", 0.2655, 0.2567, 0.3928], ["Ge", 0.9708, 0.4816, 0.3915], ["Ge", 0.2568, 0.7729, 0.398], ["Ge", 0.4839, 0.989, 0.4064], ["Ge", 0.7532, 0.2593, 0.3894], ["Ge", 0.4831, 0.4739, 0.3953], ["Ge", 0.7608, 0.7656, 0.3978], ["Ge", 0.1206, 0.3713, 0.3543], ["Ge", 0.3835, 0.1138, 0.3557], ["Ge", 0.1247, 0.8759, 0.3536], ["Ge", 0.3722, 0.6266, 0.3586], ["Ge", 0.6182, 0.3746, 0.3515], ["Ge", 0.8708, 0.1226, 0.3512], ["Ge", 0.6133, 0.8798, 0.3584], ["Ge", 0.8665, 0.6287, 0.3541], ["Ge", 0.9998, 0.2474, 0.3144], ["Ge", 0.2504, 0.0019, 0.3155], ["Ge", 0.999, 0.7489, 0.3155], ["Ge", 0.2489, 0.5011, 0.317], ["Ge", 0.4955, 0.2452, 0.3147], ["Ge", 0.7431, 0.9936, 0.3158], ["Ge", 0.4992, 0.7485, 0.3174], ["Ge", 0.7468, 0.5006, 0.3148], ["Ge", 0.125, 0.125, 0.2753], ["Ge", 0.375, 0.375, 0.2753], ["Ge", 0.125, 0.625, 0.2753], ["Ge", 0.375, 0.875, 0.2753], ["Ge", 0.625, 0.125, 0.2753], ["Ge", 0.875, 0.375, 0.2753], ["Ge", 0.625, 0.625, 0.2753], ["Ge", 0.875, 0.875, 0.2753], ["Ge", 0.0, 0.0, 0.236], ["Ge", 0.25, 0.25, 0.236], ["Ge", 0.0, 0.5, 0.236], ["Ge", 0.25, 0.75, 0.236], ["Ge", 0.5, 0.0, 0.236], ["Ge", 0.75, 0.25, 0.236], ["Ge", 0.5, 0.5, 0.236], ["Ge", 0.75, 0.75, 0.236], ["Ge", 0.125, 0.375, 0.1966], ["Ge", 0.375, 0.125, 0.1966], ["Ge", 0.125, 0.875, 0.1966], ["Ge", 0.375, 0.625, 0.1966], ["Ge", 0.625, 0.375, 0.1966], ["Ge", 0.875, 0.125, 0.1966], ["Ge", 0.625, 0.875, 0.1966], ["Ge", 0.875, 0.625, 0.1966], ["Ge", 0.0, 0.25, 0.1573], ["Ge", 0.25, 0.0, 0.1573], ["Ge", 0.0, 0.75, 0.1573], ["Ge", 0.25, 0.5, 0.1573], ["Ge", 0.5, 0.25, 0.1573], ["Ge", 0.75, 0.0, 0.1573], ["Ge", 0.5, 0.75, 0.1573], ["Ge", 0.75, 0.5, 0.1573], ["Ge", 0.125, 0.125, 0.118], ["Ge", 0.375, 0.375, 0.118], ["Ge", 0.125, 0.625, 0.118], ["Ge", 0.375, 0.875, 0.118], ["Ge", 0.625, 0.125, 0.118], ["Ge", 0.875, 0.375, 0.118], ["Ge", 0.625, 0.625, 0.118], ["Ge", 0.875, 0.875, 0.118], ["Ge", 0.9943, 0.0034, 0.075], ["Ge", 0.2497, 0.2521, 0.0788], ["Ge", 0.005, 0.4958, 0.0772], ["Ge", 0.2473, 0.7561, 0.0791], ["Ge", 0.5004, 0.0002, 0.0788], ["Ge", 0.7535, 0.2478, 0.078], ["Ge", 0.5004, 0.4936, 0.079], ["Ge", 0.7585, 0.7475, 0.0806], ["Ge", 0.1341, 0.3734, 0.0358], ["Ge", 0.3723, 0.1268, 0.0401], ["Ge", 0.1287, 0.8815, 0.0364], ["Ge", 0.3742, 0.6263, 0.0436], ["Ge", 0.6191, 0.3591, 0.0392], ["Ge", 0.8692, 0.1328, 0.0319], ["Ge", 0.6383, 0.8777, 0.0436], ["Ge", 0.8784, 0.6241, 0.0399], ["Ge", 0.0216, 0.245, 0.9924], ["Ge", 0.2358, 0.0308, 0.9975], ["Ge", 0.0313, 0.7264, 0.0012], ["Ge", 0.2507, 0.5222, 0.0001], ["Ge", 0.5072, 0.2188, 0.9956], ["Ge", 0.7213, 0.01, 0.9946], ["Ge", 0.523, 0.7347, 0.0112], ["Ge", 0.7277, 0.5091, 0.0064], ["O", 0.6675, 0.7109, 0.892], ["O", 0.4339, 0.4944, 0.5222], ["Ba", 0.486, 0.4867, 0.5932], ["O", 0.0131, 0.0406, 0.4351], ["O", 0.4839, 0.1057, 0.6783], ["O", 0.0592, 0.082, 0.5372], ["Al", 0.4018, 0.1966, 0.6473], ["Al", 0.3083, 0.1162, 0.5748], ["Al", 0.4997, 0.9643, 0.6984], ["O", 0.98, 0.7892, 0.8816], ["O", 0.1033, 0.9845, 0.7616], ["O", 0.4678, 0.3362, 0.6469], ["O", 0.2909, 0.6087, 0.5945], ["Al", 0.9483, 0.3833, 0.5424], ["Ba", 0.1402, 0.5358, 0.8348], ["O", 0.4951, 0.8145, 0.9713], ["Ba", 0.255, 0.8017, 0.6397], ["Al", 0.5315, 0.7804, 0.8872], ["O", 0.5683, 0.0644, 0.9785], ["Al", 0.3091, 0.5832, 0.9132], ["O", 0.5007, 0.927, 0.9056], ["O", 0.3202, 0.4597, 0.8844], ["Al", 0.7603, 0.0284, 0.7226], ["O", 0.1212, 0.6042, 0.9925], ["O", 0.1313, 0.134, 0.9782], ["Al", 0.4092, 0.3988, 0.8493], ["O", 0.1528, 0.4106, 0.6949], ["O", 0.904, 0.1852, 0.8007], ["Ba", 0.6158, 0.9777, 0.6224], ["O", 0.8246, 0.9906, 0.5486], ["Ba", 0.8984, 0.7712, 0.6717], ["O", 0.6843, 0.4707, 0.7708], ["O", 0.3022, 0.335, 0.8199], ["O", 0.0308, 0.3577, 0.8751], ["Ba", 0.5907, 0.4753, 0.9154], ["O", 0.4212, 0.6822, 0.9024], ["Al", 0.927, 0.4005, 0.9104], ["O", 0.5368, 0.4907, 0.4392], ["Al", 0.849, 0.5823, 0.5543], ["O", 0.321, 0.9952, 0.9581], ["Ba", 0.2019, 0.2572, 0.9071], ["O", 0.2565, 0.2527, 0.7462], ["Al", 0.868, 0.8581, 0.5731], ["O", 0.0853, 0.3392, 0.5213], ["Al", 0.1885, 0.2571, 0.7034], ["O", 0.0516, 0.5787, 0.7255], ["Ba", 0.0006, 0.2768, 0.4551], ["O", 0.8612, 0.3693, 0.4028], ["O", 0.4422, 0.9285, 0.7415], ["Ba", 0.1209, 0.1721, 0.8069], ["Al", 0.3164, 0.3674, 0.7721], ["O", 0.7002, 0.1848, 0.4269], ["O", 0.2913, 0.7233, 0.8202], ["O", 0.3686, 0.3695, 0.4055], ["O", 0.2266, 0.2112, 0.4372], ["O", 0.9027, 0.9587, 0.73], ["Ba", 0.4016, 0.3253, 0.4808], ["O", 0.7945, 0.1609, 0.6988], ["Ba", 0.5214, 0.678, 0.7025], ["Al", 0.4379, 0.6798, 0.8174], ["Al", 0.9129, 0.2547, 0.7018], ["O", 0.7062, 0.0593, 0.7668], ["Al", 0.9974, 0.4675, 0.6922], ["O", 0.1447, 0.0641, 0.87], ["O", 0.4627, 0.3911, 0.7608], ["O", 0.9392, 0.5583, 0.9118], ["Al", 0.7629, 0.5068, 0.7302], ["O", 0.4816, 0.5255, 0.8283], ["Ba", 0.6441, 0.5682, 0.495], ["Ba", 0.7745, 0.7306, 0.9476], ["Ba", 0.2135, 0.9846, 0.4678], ["O", 0.2395, 0.979, 0.5811], ["Al", 0.0285, 0.6821, 0.9132], ["Al", 0.1157, 0.9351, 0.5547], ["Ba", 0.7651, 0.0116, 0.4665], ["O", 0.3611, 0.8845, 0.4124], ["O", 0.0226, 0.5161, 0.4347], ["O", 0.6165, 0.6211, 0.9937], ["Al", 0.5388, 0.506, 0.7814], ["O", 0.8266, 0.6455, 0.7352], ["O", 0.1809, 0.7533, 0.4387], ["Ba", 0.5793, 0.2919, 0.7093], ["O", 0.1771, 0.6567, 0.9052], ["Al", 0.0488, 0.0165, 0.717], ["Ba", 0.2548, 0.8005, 0.7542], ["Ba", 0.6396, 0.1668, 0.9009], ["Ba", 0.7946, 0.4319, 0.629], ["Al", 0.9004, 0.1225, 0.5391], ["O", 0.0144, 0.8902, 0.5877], ["O", 0.7408, 0.7223, 0.4435], ["O", 0.252, 0.2013, 0.6633], ["O", 0.1454, 0.8417, 0.5176], ["Ba", 0.9372, 0.008, 0.8857], ["O", 0.888, 0.9406, 0.8111], ["Ba", 0.2484, 0.8616, 0.8779], ["O", 0.0908, 0.9376, 0.6786], ["O", 0.8841, 0.3982, 0.7223], ["O", 0.7694, 0.4772, 0.9625], ["O", 0.1968, 0.2273, 0.5856], ["Ba", 0.2485, 0.6279, 0.5305], ["O", 0.7853, 0.8406, 0.6134], ["O", 0.4289, 0.1317, 0.6027], ["Al", 0.8033, 0.0723, 0.8052], ["O", 0.4949, 0.6531, 0.7718], ["O", 0.5189, 0.3115, 0.867], ["Ba", 0.8168, 0.7245, 0.8361], ["O", 0.6742, 0.499, 0.6907], ["O", 0.7797, 0.9701, 0.9527], ["O", 0.2415, 0.4999, 0.7656], ["O", 0.2853, 0.6449, 0.6985], ["O", 0.8745, 0.8739, 0.4081], ["O", 0.4593, 0.8609, 0.663], ["O", 0.0165, 0.7626, 0.7742], ["O", 0.9948, 0.3089, 0.9494], ["O", 0.9635, 0.5599, 0.6556], ["Ba", 0.9741, 0.7023, 0.4729], ["O", 0.7079, 0.5457, 0.5704], ["Ba", 0.1483, 0.4432, 0.6192], ["Al", 0.9728, 0.9056, 0.7732], ["O", 0.5165, 0.7961, 0.8385], ["O", 0.3196, 0.5123, 0.9575], ["Al", 0.1501, 0.213, 0.5396], ["O", 0.9623, 0.4963, 0.5766], ["O", 0.9358, 0.5526, 0.8025], ["O", 0.7871, 0.3485, 0.8968], ["O", 0.8631, 0.1699, 0.4952], ["O", 0.9029, 0.2529, 0.5664], ["O", 0.4843, 0.2802, 0.9536], ["Al", 0.2022, 0.5386, 0.7211], ["Al", 0.9572, 0.6283, 0.7611], ["O", 0.8701, 0.4881, 0.5131], ["O", 0.0006, 0.7676, 0.9557], ["O", 0.9663, 0.3203, 0.6612], ["Al", 0.4689, 0.9505, 0.952], ["O", 0.7151, 0.072, 0.8445], ["O", 0.0485, 0.1736, 0.7112], ["Ba", 0.5246, 0.9994, 0.8037], ["Ba", 0.8189, 0.3683, 0.8254], ["Ba", 0.0552, 0.1059, 0.6284], ["O", 0.2921, 0.1573, 0.5254], ["O", 0.6603, 0.9453, 0.6968], ["O", 0.8689, 0.7309, 0.5423]]}, "definitions": "The barrier for holes is the channel's valence edge less the insulator's, and that for electrons is the insulator's conduction edge less the channel's. By our own rule, the glass's valence edge passes over one filled level for every 20 anions, which in oxides usually puts it 0.2 to 0.7 eV under the highest, and with nitrogen can put it further. Its conduction edge passes over up to as many empty levels that are spread over fewer than ten atoms.", "run_times": ["r²SCAN and HSE06 on the channel's crystal in our DFT code (8 atoms): 44 s on 16 vCPUs (Intel Xeon).", "melt, quench and vibrations of the glass with PET-MAD, 6 runs (108 atoms): 2,791 to 3,076 s each on 4 vCPUs (AMD EPYC).", "r²SCAN relaxation of the glass in our DFT code, 6 runs (108 atoms): 156 to 1,293 s each on 16 vCPUs (AMD EPYC, Intel Xeon).", "levels of the glass in our DFT code, once with HSE06 and twice with dielectric-dependent PBE0, 6 runs (108 atoms): 213 to 535 s each on 16 vCPUs (AMD EPYC, Intel Xeon).", "melt and quench of the insulator on the channel with PET-MAD, 10 runs (230 atoms): 974 to 2,464 s each on 16 vCPUs (AMD EPYC).", "r²SCAN relaxation of the stack in our DFT code, 10 runs (230 atoms): 240 to 545 s each on 16 vCPUs (AMD EPYC, Intel Xeon)."]}